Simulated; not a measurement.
{"formula": "CoRuS4", "space_group": "P2_1/c", "property": "plasma frequency and Fermi velocity", "method": {"name": "r²SCAN", "program": "The DFT code and BoltzTraP2 26.3.1", "known_error": "In our tests on 28 metals, its plasma frequencies missed the measured ones by 13% in the median and were mostly too high, most of all in the magnets Fe and FeSn, at 1.7 and 2.6 times the measured."}, "notes": ["BoltzTraP2 interpolated the bands from 818 irreducible k-points. The sums over the Fermi surface are at 300 K, without spin–orbit coupling. The plasma frequency is Drude's, unscreened. All electrons are taken to have one mean free path λ, which isn't calculated. Correlations that make electrons heavier are left out.", "These are the figures of the magnetic order that is given, and can change much with that order.", "The remaining notes are on the crystal's structure and ground state.", "Without a U, r²SCAN can turn an insulating sulfide or selenide with moments into a metal, as r²SCAN did GaV₄S₈ in our tests, though most such metals had no gap in HSE06 either.", "r²SCAN can give a metal moments that are too large, or that the real one lacks, and can choose the wrong order."], "caution": "Some of these results are doubtful; see the notes after them.", "values": {"plasma_frequency_eV": 0.84, "rms_fermi_velocity_1e5_m_per_s": 2.47, "resistivity_times_mean_free_path_1e-16_ohm_m2": 184, "lowest_plasma_frequency_eV": 0.65, "highest_plasma_frequency_eV": 0.93, "resistivity_times_mean_free_path_along_best_axis_1e-16_ohm_m2": 151, "resistivity_times_mean_free_path_along_worst_axis_1e-16_ohm_m2": 276, "spin_polarisation_of_current_percent": 100}, "structure": {"cell": {"a": 6.531, "b": 4.563, "c": 6.607, "beta": 114.43}, "sites": [["Co", "2a", 0, 0, 0], ["Ru", "2d", 0.5, 0, 0.5], ["S", "4e", 0.189, 0.1888, 0.8154], ["S", "4e", 0.3046, 0.6959, 0.1954]], "relaxed_in": "r²SCAN", "starting_structure": "a calculated one from the Alexandria database"}, "ground_state": {"method": "r²SCAN", "program": "dft", "energy_above_hull_meV_per_atom": 30, "magnetic_order": "ferromagnetic"}, "notes_on_the_results": {"notes": ["The plasma frequency is 0.93 eV at 9° from [10−1], 0.90 along b and 0.65 at 9° from [101], with a root mean square of 0.84.", "The resistivity times λ is 151 × 10⁻¹⁶ Ω m² at 10° from [10−1], 164 along b and 276 at 9° from [101], with a harmonic mean of 184.", "The mean plasma frequency is 0.84 eV for the majority spin and 0.00 eV for the minority spin, which add in squares. In these sums the two spins have 0.07 and 0.00 states per eV and atom. With one relaxation time, the current's spin polarisation is 100%, in favour of the majority spin.", "In this method it has few carriers, whose number rests on a slight overlap of the bands, so these figures are only rough.", "The remaining notes are on the crystal's structure and ground state.", "Another structure of this formula, one from the Materials Project in space group P2_1/c too but with its atoms arranged differently, lies 15 meV per atom below the crystal."]}, "run_times": {"this_property": ["r²SCAN single point with band energies, 5 runs (12 atoms, 576 k-points, spin-polarised): from 27 s (bands at 129 k-points) to 54 s (bands at 818 k-points) on 16 vCPUs (AMD EPYC), summing to 3.1 min.", "BoltzTraP2, band interpolation and Boltzmann transport, 3 runs (12 atoms, 4 bands): from 2 s (129 irreducible k-points) to 4 s (818 irreducible k-points) on 4 vCPUs (Intel Xeon), summing to 9 s.", "Together these used 50 vCPU-minutes."]}}